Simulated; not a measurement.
{"formula": "Ti2Ni9Ga", "space_group": "P4/mmm", "property": "Bader charges", "method": {"name": "r²SCAN, with Bader's analysis of the density", "program": "our DFT code", "known_error": "In our tests on over 100 crystals, our DFT code's and VASP's mean charges of an element differed by 0.01 e in the median, and by about 0.3 e at most, in perchlorates, where our DFT code's match a calculation with all the electrons."}, "notes": ["Sites are numbered by element in the order of the structure's list, and are given only where an element's atoms differ by 0.05 e or more.", "A Bader charge is not an oxidation state: in a salt it's usually smaller, and in an alloy it also counts how the atoms share the space.", "Our own script averages the atoms' charges, and gives any maximum of the density on a bond between two like atoms of a non-metal or metalloid to those atoms.", "Electrons between the atoms, as in an electride, count as an atom's unless the density has a maximum there."], "caution": "The crystal's structure or ground state is in some doubt; see the notes after the results.", "structure": {"cell": {"a": 3.565, "c": 10.634}, "sites": [["Ti", "2g", 0, 0, 0.33], ["Ni", "1c", 0.5, 0.5, 0], ["Ni", "2e", 0, 0.5, 0.5], ["Ni", "2h", 0.5, 0.5, 0.332], ["Ni", "4i", 0, 0.5, 0.1649], ["Ga", "1a", 0, 0, 0]], "relaxed_in": "r²SCAN", "starting_structure": "a calculated one from the Alexandria database"}, "values": {"mean_charges_e": {"Ti": 1.45, "Ni": -0.37, "Ga": 0.45}, "charges_of_unlike_sites_e": {"Ni1": -0.16, "Ni2": -0.48, "Ni3": -0.47, "Ni4": -0.33}, "mean_basin_volumes_Å3": {"Ti": 8.8, "Ni": 11.8, "Ga": 11.0}}, "ground_state": {"method": "r²SCAN", "program": "our DFT code", "energy_above_hull_meV_per_atom": 1, "magnetic_order": "ferromagnetic", "kind_of_order_is_decided_in_this_method": false}, "notes_on_the_results": {"notes": ["The remaining notes are on the crystal's structure and ground state.", "The magnetic order is undecided, since the lowest states are too close to rank with confidence. DFT often gives a metal weak moments that the real one lacks, so this one's may not be real."]}, "run_times": {"this_property": ["Our DFT code, r²SCAN single point with Bader charges (12 atoms, 784 k-points, spin-polarised): 49 s on 16 vCPUs (AMD EPYC)."]}}